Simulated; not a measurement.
{"property": "binding energies and charge levels of a defect pair", "host": "wurtzite AlN", "formula": "AlN", "space_group": "P6_3mc", "defect": "B on a site of Al next to a vacancy of N", "symbol": "B_Al–v_N", "method": "The defects' values and the gaps are calculated by DFT, and not measured. The main ones are the hybrid HSE06's, with PBE0's and r²SCAN's beside them where those were obtained. The program is the DFT code, a plane-wave PAW code, at 420 eV, with one mean-value k-point in each supercell. In every functional the cell is held at r²SCAN's lattice, and the host's sites and the distances between them are r²SCAN's. At each charge r²SCAN relaxed many starts in the small cell (sites, bonds made or broken, spins and random moves), and the best of those in the main cell. HSE06 then relaxed the best few at the charges that might be stable, with further starts where a carrier might settle on one atom. PBE0, whose gap is wider, relaxed HSE06's lowest states again. Charged cells have Kumagai and Oba's correction (Phys. Rev. B 89, 195205), by our own code, with the static permittivity. Band edges are the perfect crystal's in the same functional, a hybrid's from a coarse mesh plus r²SCAN's change to a fine one, and they aren't shifted to the measured gap. As a check of the size, r²SCAN's lowest structures were relaxed again in the large cell. There is no spin–orbit coupling, dispersion term or vibrational energy. Each run's spin is collinear and fixed. Open shells with no net spin were tried only on dangling bonds in a covalent crystal, or where some moments had turned over by themselves. Holes on separate anions were mostly tried only with parallel spins, so their net spin is undecided.", "known_error": "Against 60 measured levels of pairs, most of them in Si and none a deep one in an oxide, this method's HSE06 missed by 0.09 eV on average and by at most 0.42, so close levels or spins may be in the wrong order, and 14 of the 60 came out metastable or at or beyond a band's edge. Against 18 measured binding energies HSE06 missed by 0.21 eV on average and by at most 0.74, nearly always binding too strongly. Other functionals' values weren't checked against measurements. Levels in wide-gap oxides and nitrides are probably less sure, since they move with the share of exact exchange. The large cell moved about 95% of r²SCAN's levels and bindings by 0.09 eV or less, though it tends to move a layered host's further. Searching 61 defects again, with three times the random moves, found a lower state in HSE06 for 5 of them, by 0.2 to 0.5 eV, and at 7 of 183 stable charges.", "definitions": "The two parts are nearest neighbours of their kinds of site, and an interstitial lies beside its partner or on an atom beside it. A binding energy is the separate parts' energy less the pair's, so it's positive where they attract. At a fixed charge the parts share it in the cheapest way that their counted states allow, which may leave a hole (h⁺) or an electron (e⁻) to the crystal. At a given Fermi level each has its own stable charge, and electrons come and go at that level. A neutral defect is the lowest of its neutral state and its charged ones with their carriers given to the crystal, at the band's edge or self-trapped. Each charge has the lowest sites, shape and spin that were found for it, so a level may join states on unlike sites. Levels are thermodynamic. Stable charges, structures and unlabelled values are HSE06's. A level at or just beyond an edge is of a localised state, and may lie inside the real gap, above all where HSE06's is too narrow. Another functional's values are for the same charges, from its own valence band, and may lie outside its own gap. They're left out where no such state was obtained in it, or its lowest isn't counted. A state isn't counted if a carrier has over 30% of its weight spread on the far half of the atoms, so shallow, hydrogen-like levels are missing, and such a donor or acceptor shows as charged across the gap. Nor is one in which the host breaks down at an extreme charge, by joining its anions with more holes than the parts bring or by further atoms leaving their sites, though most that have a milder charge's shape do count, as do most pairs with v_O at +2. Such states weren't searched in full. A state's energy is its cell's less the perfect cell's, with its electrons exchanged at the valence band's top and no reservoir for its atoms. Its nearest atoms are in Å from its middle. An atom's moment is the spin in its share of the cell, which can be a neighbour's dangling bond's. A small v is a vacancy.", "notes_with_values_in_HSE06_unless_they_name_another_method": ["Some of these results are doubtful; see the notes after them."], "band_gap_eV": {"HSE06": 5.6, "PBE0": 6.32, "r2SCAN": 4.88}, "binding_energies": {"at_fixed_charge": [{"reaction": "B_Al(0) + v_N(+3) → B_Al–v_N(+3)", "binding_eV": {"HSE06": 2.11, "PBE0": 2.12, "r2SCAN": 2.13, "r2SCAN_in_the_large_cell": 2.05}}, {"reaction": "B_Al(0) + v_N(+2) → B_Al–v_N(+2)", "binding_eV": {"HSE06": 1.58, "PBE0": 1.58, "r2SCAN": 1.61, "r2SCAN_in_the_large_cell": 1.58}}, {"reaction": "B_Al(0) + v_N(+1) → B_Al–v_N(+1)", "binding_eV": {"HSE06": 1.09, "PBE0": 1.1, "r2SCAN": 1.13, "r2SCAN_in_the_large_cell": 1.11}}, {"reaction": "B_Al(0) + v_N(0) → B_Al–v_N(0)", "binding_eV": {"HSE06": 0.7, "PBE0": 0.69, "r2SCAN": 0.77, "r2SCAN_in_the_large_cell": 0.77}}, {"reaction": "B_Al(0) + v_N(-1) → B_Al–v_N(-1)", "binding_eV": {"HSE06": 0.73, "PBE0": 0.73, "r2SCAN": 0.86, "r2SCAN_in_the_large_cell": 0.83}}, {"reaction": "B_Al(0) + v_N(-2) + e⁻ → B_Al–v_N(-3)", "binding_eV": {"HSE06": 0.69}}], "by_fermi_level_in_HSE06": [{"fermi_level": "the valence band's top", "reaction": "B_Al(+1) + v_N(+3) + e⁻ → B_Al–v_N(+3)", "binding_eV": {"HSE06": 1.57}}, {"fermi_level": "mid-gap", "reaction": "B_Al(0) + v_N(+1) → B_Al–v_N(+1)", "binding_eV": {"HSE06": 1.09}}, {"fermi_level": "the conduction band's bottom", "reaction": "B_Al(0) + v_N(-2) + e⁻ → B_Al–v_N(-3)", "binding_eV": {"HSE06": 0.69}}], "between_neutral_defects_in_HSE06": {"binding_eV": {"HSE06": 0.7}, "with_their_carriers_in_the_crystal": []}}, "stable_charges_in_HSE06": [3, 2, 1, 0, -1, -3], "charge_transition_levels": [{"transition": "(+3/+2)", "above_valence_band_eV": {"HSE06": 1.36, "PBE0": 1.73, "r2SCAN": 0.7, "r2SCAN_in_the_large_cell": 0.67}, "below_conduction_band_in_HSE06_eV": 4.24}, {"transition": "(+2/+1)", "above_valence_band_eV": {"HSE06": 1.42, "PBE0": 1.79, "r2SCAN": 0.89, "r2SCAN_in_the_large_cell": 0.89}, "below_conduction_band_in_HSE06_eV": 4.18}, {"transition": "(+1/0)", "above_valence_band_eV": {"HSE06": 4.64, "PBE0": 5.02, "r2SCAN": 3.96, "r2SCAN_in_the_large_cell": 3.95}, "below_conduction_band_in_HSE06_eV": 0.96}, {"transition": "(0/-1)", "above_valence_band_eV": {"HSE06": 4.75, "PBE0": 5.12, "r2SCAN": 4.19, "r2SCAN_in_the_large_cell": 4.22}, "below_conduction_band_in_HSE06_eV": 0.85}, {"transition": "(-1/-3)", "above_valence_band_eV": {"HSE06": 5.51, "PBE0": 5.89, "r2SCAN": 4.9, "r2SCAN_in_the_large_cell": 4.9}, "below_conduction_band_in_HSE06_eV": 0.09}], "levels_of_metastable_charges_between": [{"transition": "(-1/-2)", "above_valence_band_eV": {"HSE06": 5.59, "r2SCAN": 4.95}, "below_conduction_band_in_HSE06_eV": 0.01}, {"transition": "(-2/-3)", "above_valence_band_eV": {"HSE06": 5.43, "r2SCAN": 4.85}, "below_conduction_band_in_HSE06_eV": 0.17}], "parts_alone": {"B_Al": {"stable_charges_in_HSE06": [1, 0], "charge_transition_levels": [{"transition": "(+1/0)", "above_valence_band_eV": {"HSE06": 0.54, "PBE0": 0.92, "r2SCAN": 0.04, "r2SCAN_in_the_large_cell": 0.04}, "below_conduction_band_in_HSE06_eV": 5.06}]}, "v_N": {"stable_charges_in_HSE06": [3, 2, 1, 0, -1, -2], "charge_transition_levels": [{"transition": "(+3/+2)", "above_valence_band_eV": {"HSE06": 0.82, "PBE0": 1.19, "r2SCAN": 0.17, "r2SCAN_in_the_large_cell": 0.21}, "below_conduction_band_in_HSE06_eV": 4.78}, {"transition": "(+2/+1)", "above_valence_band_eV": {"HSE06": 0.93, "PBE0": 1.3, "r2SCAN": 0.42, "r2SCAN_in_the_large_cell": 0.42}, "below_conduction_band_in_HSE06_eV": 4.67}, {"transition": "(+1/0)", "above_valence_band_eV": {"HSE06": 4.24, "PBE0": 4.62, "r2SCAN": 3.6, "r2SCAN_in_the_large_cell": 3.6}, "below_conduction_band_in_HSE06_eV": 1.36}, {"transition": "(0/-1)", "above_valence_band_eV": {"HSE06": 4.78, "PBE0": 5.16, "r2SCAN": 4.28, "r2SCAN_in_the_large_cell": 4.28}, "below_conduction_band_in_HSE06_eV": 0.82}, {"transition": "(-1/-2)", "above_valence_band_eV": {"HSE06": 5.38, "PBE0": 5.76, "r2SCAN": 4.64, "r2SCAN_in_the_large_cell": 4.63}, "below_conduction_band_in_HSE06_eV": 0.22}], "levels_at_or_just_beyond_an_edge_in_HSE06": [{"transition": "(-2/-3)", "above_valence_band_eV": {"HSE06": 5.86, "PBE0": 6.25, "r2SCAN": 5.44, "r2SCAN_in_the_large_cell": 5.45}, "below_conduction_band_in_HSE06_eV": -0.26, "below_conduction_band_in_PBE0_eV": 0.08}]}}, "states": [{"method": "HSE06", "charge": 3, "stable_for_fermi_levels_eV": [0.0, 1.36], "net_spin_μB": 0, "structure": "One B lies 0.53 Å from a 4-fold site of Al, with 3 N at 1.52 Å. A 4-fold site of N is empty, 2.42 Å from the B. Of the host's other atoms, these have drawn together: Al–N from 3.08 to 2.21 Å.", "energy_eV": {"HSE06": 766.228}, "of_which_Kumagai_Oba_correction_eV": 1.381, "nearest_atoms": ["B -0.99 0.57 0.39", "N -0.62 1.88 -0.29", "N -1.93 -0.41 -0.29", "N -0.62 0.36 1.85", "Al 1.00 -2.77 0.32", "Al 2.91 0.52 0.32", "Al 1.00 -0.58 -3.01"], "next_state_found": {"method": "HSE06", "higher_by_eV": {"HSE06": 0.69}, "net_spin_μB": 0, "structure": "One B lies 0.52 Å from a 4-fold site of Al, with 3 N at 1.53 Å. A 4-fold site of N is empty, 2.42 Å from the B."}}, {"method": "HSE06", "charge": 2, "stable_for_fermi_levels_eV": [1.36, 1.42], "net_spin_μB": 1, "structure": "One B lies 0.52 Å from a 4-fold site of Al, with 3 N at 1.52 Å. A 4-fold site of N is empty, 2.41 Å from the B. Its largest moments, in μB, are 0.25 on Al, 0.25 on Al and 0.14 on Al.", "energy_eV": {"HSE06": 767.585}, "of_which_Kumagai_Oba_correction_eV": 0.582, "nearest_atoms": ["B -0.99 0.57 0.39", "N -0.63 1.89 -0.28", "N -0.64 0.37 1.86", "N -1.95 -0.40 -0.28", "Al 1.03 -2.51 0.23", "Al 2.69 0.37 0.23", "Al 1.01 -0.58 -2.64"], "next_state_found": {"method": "HSE06", "higher_by_eV": {"HSE06": 0.24}, "net_spin_μB": 1, "structure": "One B lies 0.50 Å from a 4-fold site of Al, with 3 N at 1.53 Å. A 4-fold site of N is empty, 2.40 Å from the B. Its largest moments, in μB, are 0.21 on Al, 0.21 on Al and 0.21 on Al."}}, {"method": "HSE06", "charge": 1, "stable_for_fermi_levels_eV": [1.42, 4.64], "net_spin_μB": 0, "structure": "One B lies 0.51 Å from a 4-fold site of Al, with 3 N at 1.53 Å. A 4-fold site of N is empty, 2.40 Å from the B.", "energy_eV": {"HSE06": 769.001}, "of_which_Kumagai_Oba_correction_eV": 0.106, "nearest_atoms": ["B 0.98 0.57 0.39", "N 0.65 0.37 1.86", "N 1.96 -0.40 -0.28", "N 0.64 1.90 -0.28", "Al -2.54 0.27 0.15", "Al -1.04 -2.34 0.16", "Al -1.03 -0.59 -2.28"], "next_state_found": {"method": "HSE06", "higher_by_eV": {"HSE06": 0.09}, "net_spin_μB": 0, "structure": "One B lies 0.48 Å from a 4-fold site of Al, with 3 N at 1.53 to 1.54 Å. A 4-fold site of N is empty, 2.38 Å from the B."}}, {"method": "HSE06", "charge": 0, "stable_for_fermi_levels_eV": [4.64, 4.75], "net_spin_μB": 1, "structure": "One B lies 0.31 Å from a 4-fold site of Al, with 3 N at 1.60 to 1.62 Å. A 4-fold site of N is empty, 2.20 Å from the B. Its largest moments, in μB, are 0.51 on B.", "energy_eV": {"HSE06": 773.638}, "of_which_Kumagai_Oba_correction_eV": 0, "nearest_atoms": ["B 0.89 0.52 0.37", "N 0.75 0.43 1.96", "N 0.73 2.00 -0.27", "N 2.08 -0.38 -0.27", "Al -2.41 0.29 0.15", "Al -0.96 -2.25 0.15", "Al -0.96 -0.56 -2.22"], "next_state_found": {"method": "HSE06", "higher_by_eV": {"HSE06": 0.08}, "net_spin_μB": 1, "structure": "One B lies 0.50 Å from a 4-fold site of Al, with 3 N at 1.53 Å. A 4-fold site of N is empty, 2.39 Å from the B. Its largest moments, in μB, are 0.25 on Al, 0.15 on Al and 0.15 on Al."}}, {"method": "HSE06", "charge": -1, "stable_for_fermi_levels_eV": [4.75, 5.51], "net_spin_μB": 0, "structure": "One B lies 0.91 Å from a 4-fold site of Al, with 2 N at 1.53 to 1.54 Å and 2 Al at 2.31 to 2.38 Å. A 4-fold site of N is empty, 2.00 Å from the B.", "energy_eV": {"HSE06": 778.387}, "of_which_Kumagai_Oba_correction_eV": 0.293, "nearest_atoms": ["B 0.48 0.72 0.50", "N 1.06 1.87 -0.35", "N 1.03 0.29 1.86", "Al -1.75 0.25 0.14", "Al -0.48 -2.47 -0.02", "Al -0.48 -0.81 -2.32", "Al -0.54 2.84 0.12", "Al 1.07 2.04 2.61"], "next_state_found": {"method": "HSE06", "higher_by_eV": {"HSE06": 0.32}, "net_spin_μB": 2, "structure": "One B lies on a 4-fold site of Al, with 3 N at 1.61 to 1.62 Å. A 4-fold site of N is empty, 2.17 Å from the B. Its largest moments, in μB, are 0.50 on B, 0.27 on Al, 0.23 on Al and 0.23 on Al."}}, {"method": "HSE06", "charge": -2, "stable_for_fermi_levels_eV": null, "net_spin_μB": 1, "structure": "One B lies 0.88 Å from a 4-fold site of Al, with 2 N at 1.54 to 1.55 Å and 2 Al at 2.25 to 2.37 Å. A 4-fold site of N is empty, 2.02 Å from the B. Its largest moments, in μB, are 0.20 on Al, 0.18 on Al and 0.16 on Al.", "energy_eV": {"HSE06": 783.975}, "of_which_Kumagai_Oba_correction_eV": 0.982}, {"method": "HSE06", "charge": -3, "stable_for_fermi_levels_eV": [5.51, 5.6], "net_spin_μB": 0, "structure": "One B lies between the sites, with 1 N at 1.50 Å and 4 Al at 2.08 to 2.37 Å. A 4-fold site of Al is empty, 1.31 Å from the B. A 4-fold site of N is empty, 1.62 Å from the B. The two empty sites are 1.89 Å apart.", "energy_eV": {"HSE06": 789.404}, "of_which_Kumagai_Oba_correction_eV": 2.028, "nearest_atoms": ["B 0.14 0.71 -0.21", "N -0.81 1.88 -0.21", "Al 0.60 -0.66 -1.93", "Al 0.71 -2.47 0.35", "Al 2.03 0.19 0.45", "N -2.55 -0.89 -0.26", "Al 0.79 2.73 0.45", "N -0.86 0.09 2.75", "Al -0.81 1.79 -2.11", "N 2.41 2.01 -0.20"], "next_state_found": {"method": "HSE06", "higher_by_eV": {"HSE06": 0.78}, "net_spin_μB": 2, "structure": "One B lies 0.82 Å from a 4-fold site of Al, with 2 N at 1.63 Å and 2 Al at 2.21 to 2.34 Å. A 4-fold site of N is empty, 1.90 Å from the B. Its largest moments, in μB, are 0.54 on B, 0.24 on Al, 0.21 on Al and 0.20 on Al."}}, {"method": "HSE06", "charge": -4, "stable_for_fermi_levels_eV": null, "net_spin_μB": 1, "structure": "One B lies between the sites, with 1 N at 1.60 Å and 3 Al at 2.08 to 2.33 Å. A 4-fold site of Al is empty, 1.11 Å from the B. A 4-fold site of N is empty, 1.48 Å from the B. The two empty sites are 1.89 Å apart. Of the host's other atoms, these have drawn together: N–Al from 3.08 to 2.17 Å. Its largest moments, in μB, are 0.45 on B and 0.11 on Al.", "energy_eV": {"HSE06": 795.68}, "of_which_Kumagai_Oba_correction_eV": 3.455}], "search": {"charges_tried": [-5, -4, -3, -2, -1, 0, 1, 2, 3, 4, 5], "r2SCAN_relaxations_in_the_small_cell": 575, "r2SCAN_relaxations_in_the_main_cell": 72, "HSE06_relaxations": 28}, "host_crystal": {"lattice": "relaxed in r²SCAN", "primitive_cell_Å": ["3.1066 0.0000 0.0000", "-1.5533 2.6904 0.0000", "0.0000 0.0000 4.9785"], "atoms_Å": ["Al 0.0000 1.7936 0.0010", "Al 1.5533 0.8968 2.4902", "N 0.0000 1.7936 1.9008", "N 1.5533 0.8968 4.3900"], "static_permittivity_in_r2SCAN_xx_yy_zz": [7.7, 7.7, 9.1], "supercells": {"small": {"atoms": 72, "nearest_image_Å": 9.6}, "main": {"atoms": 160, "nearest_image_Å": 12.4, "matrix": [[-4, 0, 0], [1, -2, 2], [2, 5, 0]], "k_point": [0.188, 0.145, 0.25]}, "large": {"atoms": 320, "nearest_image_Å": 15.9}}}, "notes_on_the_results": {"notes_with_values_in_HSE06_unless_they_name_another_method": ["B_Al–v_N(-3) is metastable: in r²SCAN the same atoms are 1.13 eV lower as another defect, which isn't counted and wasn't itself searched. There: One B lies on a 4-fold site of N, with 3 Al at 2.00 to 2.03 Å. A 4-fold site of Al is empty, 1.71 Å from the B.", "In r²SCAN, at some Fermi levels, the atoms of B_Al–v_N are lower as another defect of charge -3, which isn't counted. There: One B lies on a 4-fold site of N, with 3 Al at 2.00 to 2.03 Å. A 4-fold site of Al is empty, 1.71 Å from the B.", "v_N(-1) has another spin within 0.1 eV, so its spin is undecided."]}, "run_times": ["search of many r²SCAN relaxations, four at a time, in the small cell, 15 runs (71 to 72 atoms): 378 to 888 s each on 16 vCPUs (AMD EPYC, Intel Xeon).", "r²SCAN relaxation, in the main cell, 78 runs: 26 to 142 s each on 8 vCPUs (AMD EPYC, Intel Xeon).", "HSE06 band edges, in the primitive cell (4 atoms): 8 s on 32 vCPUs (AMD EPYC).", "r²SCAN band edges, in the primitive cell, 2 runs (4 atoms): 6 to 10 s each on 32 vCPUs (AMD EPYC).", "HSE06 relaxation, in the main cell, 29 runs: 5 to 15 s each on one H100.", "r²SCAN relaxation, in the large cell: 29 s on 32 vCPUs (AMD EPYC).", "r²SCAN relaxation, in the large cell, 6 runs: 4 to 6 s each on one H100.", "PBE0 relaxation, in the main cell, 7 runs: 4 to 6 s each on one H100.", "PBE0 band edges, in the primitive cell (4 atoms): 9 s on 32 vCPUs (AMD EPYC)."]}